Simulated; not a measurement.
{"material": "amorphous Ta₀.₇Si₀.₃O₂.₀₁N₀.₂₂ on GaN", "family": "amorphous insulators on GaN and silicon carbide", "design": {"channel": "GaN", "host": "Ta", "guest": "Si", "share": 0.3, "nitrogen": 0.1}, "what": "one periodic stack of amorphous Ta₀.₇Si₀.₃O₂.₀₁N₀.₂₂ and GaN(0001), with two interfaces", "formula": "Ga120Ta23H18N129O73Si10", "method": "Quenched from the melt with the learned potential PET-MAD, and partly relaxed in r²SCAN with the channel's inner planes held. The barriers use this stack's line-up, HSE06 edges for the channel, and dielectric-dependent PBE0 edges for the vibrating glass. The channel is two mirrored halves, whose backs are capped with hydrogen and face each other across a gap.", "check_against_measurements": {"summary": "Barriers for holes were compared with 18 photoemission values from three groups, mostly of simple oxides on GaN. A change of insulator within one group's values was 0.63 eV off, against 1.03 eV for predicting no change, but among the metal oxides alone it was hardly better than predicting no change. Barriers for electrons failed the same check (1.6 eV off, no better than no change), and oxynitrides, the interface's own dipole and the other properties are unchecked.", "properties": {"barrier for holes": {"bar": "missed, with an error in a change of 0.63 eV, where 0.5 was allowed and predicting no change gives 1.03", "least_change_taken_as_resolved": "0.65 eV"}}, "failed": {"barrier for electrons": "an error in a change of 1.63 eV, against a bar of 0.50 and 1.60 for predicting no change"}}, "known_limit": "Against 12 measured cases on GaN and SiC, ten of this method's conduction edges were within about 0.8 eV, as often high as low. MgO's was about 3 eV too low, and that of an oxide of Al and Ti 1.5 eV too high. So a change in the barrier for electrons between insulators was no better than predicting none.", "caveats": ["By our own rule, a cell is partly crystallised if its cations' strongest Bragg peak is over half a perfect crystal's. Glassy ones have 0.15 to 0.4 of it, and some lie between.", "The hybrid's gaps of these glasses can miss those of real films by about 2 eV either way. Silica's is 9.9 eV against a measured 8.9 (Afanas'ev and Stesmans, 2000), and MgO's barriers on GaN are 2.3 eV for holes and 0.1 for electrons, against a measured 1.2 and 2.8 (Supardan and colleagues, 2019)."], "against_photoemission": "This very pair wasn't compared. In the check's Ta₂O₅ on GaN, the insulator's conduction edge over the channel's valence edge is 0.78 eV above one group's measured value, and the barrier for holes is 0.44 eV above one group's measured value. Nitrogen moves the valence edge, and this design may miss by another amount.", "quench_ps": 13.8, "partly_crystallised": false, "strongest_bragg_peak_of_the_cations": 0.197, "barriers_ev": {"electrons": 1.314, "holes": 1.103}, "r2scan_gap_at_one_k_point_ev": 2.016, "largest_force_left_ev_angstrom": 0.097, "structure_from_learned_potential": {"lattice_angstrom": [[9.567, 5.524, 0.0], [-9.567, 5.524, 0.0], [0.0, 0.0, 45.843]], "sites_fractional": [["Ga", 0.9954, 0.503, 0.612], ["Ga", 0.1673, 0.8357, 0.6103], ["Ga", 0.999, 0.9994, 0.6068], ["Ga", 0.1691, 0.334, 0.6122], ["Ga", 0.3335, 0.672, 0.6113], ["Ga", 0.3332, 0.1683, 0.6089], ["Ga", 0.4982, 0.5031, 0.614], ["Ga", 0.6635, 0.8321, 0.6096], ["Ga", 0.5011, 0.0045, 0.6084], ["Ga", 0.6671, 0.3315, 0.616], ["Ga", 0.826, 0.6662, 0.6122], ["Ga", 0.8385, 0.1622, 0.6141], ["N", 0.1643, 0.6672, 0.598], ["N", 0.3324, 0.0005, 0.5957], ["N", 0.1655, 0.1693, 0.5958], ["N", 0.3332, 0.5042, 0.5987], ["N", 0.4993, 0.8361, 0.5968], ["N", 0.5033, 0.3375, 0.5997], ["N", 0.6608, 0.6642, 0.5971], ["N", 0.8308, 0.9975, 0.5966], ["N", 0.6747, 0.1705, 0.5992], ["N", 0.827, 0.4983, 0.5981], ["N", 0.997, 0.8284, 0.5973], ["N", 0.0003, 0.335, 0.6002], ["Ga", 0.1661, 0.6664, 0.5553], ["Ga", 0.3328, 0.9998, 0.5541], ["Ga", 0.167, 0.1679, 0.5542], ["Ga", 0.3339, 0.5006, 0.5558], ["Ga", 0.4998, 0.8333, 0.5546], ["Ga", 0.5022, 0.3352, 0.5563], ["Ga", 0.6658, 0.6655, 0.5551], ["Ga", 0.8323, 0.0001, 0.5545], ["Ga", 0.6692, 0.1689, 0.556], ["Ga", 0.8317, 0.4993, 0.5559], ["Ga", 0.9992, 0.8313, 0.5548], ["Ga", 1.0, 0.3334, 0.5564], ["N", 0.0, 0.5, 0.5414], ["N", 0.1667, 0.8333, 0.5414], ["N", 0.0, 0.0, 0.5414], ["N", 0.1667, 0.3333, 0.5414], ["N", 0.3333, 0.6667, 0.5414], ["N", 0.3333, 0.1667, 0.5414], ["N", 0.5, 0.5, 0.5414], ["N", 0.6667, 0.8333, 0.5414], ["N", 0.5, 0.0, 0.5414], ["N", 0.6667, 0.3333, 0.5414], ["N", 0.8333, 0.6667, 0.5414], ["N", 0.8333, 0.1667, 0.5414], ["Ga", 0.0, 0.5, 0.4987], ["Ga", 0.1667, 0.8333, 0.4987], ["Ga", 0.0, 0.0, 0.4987], ["Ga", 0.1667, 0.3333, 0.4987], ["Ga", 0.3333, 0.6667, 0.4987], ["Ga", 0.3333, 0.1667, 0.4987], ["Ga", 0.5, 0.5, 0.4987], ["Ga", 0.6667, 0.8333, 0.4987], ["Ga", 0.5, 0.0, 0.4987], ["Ga", 0.6667, 0.3333, 0.4987], ["Ga", 0.8333, 0.6667, 0.4987], ["Ga", 0.8333, 0.1667, 0.4987], ["N", 0.1667, 0.6667, 0.4848], ["N", 0.3333, 1.0, 0.4848], ["N", 0.1667, 0.1667, 0.4848], ["N", 0.3333, 0.5, 0.4848], ["N", 0.5, 0.8333, 0.4848], ["N", 0.5, 0.3333, 0.4848], ["N", 0.6667, 0.6667, 0.4848], ["N", 0.8333, 1.0, 0.4848], ["N", 0.6667, 0.1667, 0.4848], ["N", 0.8333, 0.5, 0.4848], ["N", 0.0, 0.8333, 0.4848], ["N", 1.0, 0.3333, 0.4848], ["Ga", 0.1667, 0.6667, 0.4421], ["Ga", 0.3333, 1.0, 0.4421], ["Ga", 0.1667, 0.1667, 0.4421], ["Ga", 0.3333, 0.5, 0.4421], ["Ga", 0.5, 0.8333, 0.4421], ["Ga", 0.5, 0.3333, 0.4421], ["Ga", 0.6667, 0.6667, 0.4421], ["Ga", 0.8333, 1.0, 0.4421], ["Ga", 0.6667, 0.1667, 0.4421], ["Ga", 0.8333, 0.5, 0.4421], ["Ga", 0.0, 0.8333, 0.4421], ["Ga", 1.0, 0.3333, 0.4421], ["N", 0.0, 0.5, 0.4281], ["N", 0.1667, 0.8333, 0.4281], ["N", 0.0, 0.0, 0.4281], ["N", 0.1667, 0.3333, 0.4281], ["N", 0.3333, 0.6667, 0.4281], ["N", 0.3333, 0.1667, 0.4281], ["N", 0.5, 0.5, 0.4281], ["N", 0.6667, 0.8333, 0.4281], ["N", 0.5, 0.0, 0.4281], ["N", 0.6667, 0.3333, 0.4281], ["N", 0.8333, 0.6667, 0.4281], ["N", 0.8333, 0.1667, 0.4281], ["Ga", 0.0, 0.5, 0.3854], ["Ga", 0.1667, 0.8333, 0.3854], ["Ga", 0.0, 0.0, 0.3854], ["Ga", 0.1667, 0.3333, 0.3854], ["Ga", 0.3333, 0.6667, 0.3854], ["Ga", 0.3333, 0.1667, 0.3854], ["Ga", 0.5, 0.5, 0.3854], ["Ga", 0.6667, 0.8333, 0.3854], ["Ga", 0.5, 0.0, 0.3854], ["Ga", 0.6667, 0.3333, 0.3854], ["Ga", 0.8333, 0.6667, 0.3854], ["Ga", 0.8333, 0.1667, 0.3854], ["N", 0.1667, 0.6667, 0.3715], ["N", 0.3333, 1.0, 0.3715], ["N", 0.1667, 0.1667, 0.3715], ["N", 0.3333, 0.5, 0.3715], ["N", 0.5, 0.8333, 0.3715], ["N", 0.5, 0.3333, 0.3715], ["N", 0.6667, 0.6667, 0.3715], ["N", 0.8333, 1.0, 0.3715], ["N", 0.6667, 0.1667, 0.3715], ["N", 0.8333, 0.5, 0.3715], ["N", 0.0, 0.8333, 0.3715], ["N", 1.0, 0.3333, 0.3715], ["H", 0.3333, 1.0, 0.3492], ["H", 0.1667, 0.1667, 0.3492], ["H", 0.3333, 0.5, 0.3492], ["H", 0.5, 0.8333, 0.3492], ["H", 0.6667, 0.6667, 0.3492], ["H", 0.6667, 0.1667, 0.3492], ["H", 0.8333, 0.5, 0.3492], ["H", 0.0, 0.8333, 0.3492], ["H", 1.0, 0.3333, 0.3492], ["Ga", 0.0008, 0.5042, 0.9992], ["Ga", 0.1716, 0.8399, 0.9997], ["Ga", 0.0056, 0.0053, 0.9996], ["Ga", 0.1704, 0.3349, 0.0006], ["Ga", 0.3338, 0.6684, 0.9989], ["Ga", 0.3383, 0.1699, 0.0015], ["Ga", 0.5053, 0.5058, 0.0014], ["Ga", 0.6676, 0.8345, 0.9997], ["Ga", 0.5043, 0.0006, 0.0033], ["Ga", 0.6739, 0.3349, 0.002], ["Ga", 0.8336, 0.6649, 0.9985], ["Ga", 0.8388, 0.1704, 0.9963], ["N", 0.1673, 0.6693, 0.0129], ["N", 0.3362, 0.0026, 0.0152], ["N", 0.1716, 0.1697, 0.0153], ["N", 0.3348, 0.5041, 0.0141], ["N", 0.499, 0.8306, 0.0147], ["N", 0.5067, 0.3375, 0.0146], ["N", 0.6721, 0.6708, 0.014], ["N", 0.8357, 0.0028, 0.0128], ["N", 0.6738, 0.1663, 0.0144], ["N", 0.8399, 0.5053, 0.0154], ["N", 0.0013, 0.8346, 0.0124], ["N", 0.0028, 0.3384, 0.0124], ["Ga", 0.1667, 0.6668, 0.056], ["Ga", 0.3332, 0.0002, 0.0572], ["Ga", 0.1671, 0.1668, 0.057], ["Ga", 0.3333, 0.5008, 0.0565], ["Ga", 0.4997, 0.832, 0.0568], ["Ga", 0.501, 0.3339, 0.0569], ["Ga", 0.6681, 0.6675, 0.0564], ["Ga", 0.8336, 0.0008, 0.0556], ["Ga", 0.6688, 0.1669, 0.0567], ["Ga", 0.8349, 0.5015, 0.057], ["Ga", 0.9998, 0.8332, 0.0557], ["Ga", 0.9997, 0.3338, 0.0557], ["N", 0.0, 0.5, 0.0706], ["N", 0.1667, 0.8333, 0.0706], ["N", 0.0, 0.0, 0.0706], ["N", 0.1667, 0.3333, 0.0706], ["N", 0.3333, 0.6667, 0.0706], ["N", 0.3333, 0.1667, 0.0706], ["N", 0.5, 0.5, 0.0706], ["N", 0.6667, 0.8333, 0.0706], ["N", 0.5, 0.0, 0.0706], ["N", 0.6667, 0.3333, 0.0706], ["N", 0.8333, 0.6667, 0.0706], ["N", 0.8333, 0.1667, 0.0706], ["Ga", 0.0, 0.5, 0.1133], ["Ga", 0.1667, 0.8333, 0.1133], ["Ga", 0.0, 0.0, 0.1133], ["Ga", 0.1667, 0.3333, 0.1133], ["Ga", 0.3333, 0.6667, 0.1133], ["Ga", 0.3333, 0.1667, 0.1133], ["Ga", 0.5, 0.5, 0.1133], ["Ga", 0.6667, 0.8333, 0.1133], ["Ga", 0.5, 0.0, 0.1133], ["Ga", 0.6667, 0.3333, 0.1133], ["Ga", 0.8333, 0.6667, 0.1133], ["Ga", 0.8333, 0.1667, 0.1133], ["N", 0.1667, 0.6667, 0.1273], ["N", 0.3333, 1.0, 0.1273], ["N", 0.1667, 0.1667, 0.1273], ["N", 0.3333, 0.5, 0.1273], ["N", 0.5, 0.8333, 0.1273], ["N", 0.5, 0.3333, 0.1273], ["N", 0.6667, 0.6667, 0.1273], ["N", 0.8333, 1.0, 0.1273], ["N", 0.6667, 0.1667, 0.1273], ["N", 0.8333, 0.5, 0.1273], ["N", 0.0, 0.8333, 0.1273], ["N", 1.0, 0.3333, 0.1273], ["Ga", 0.1667, 0.6667, 0.17], ["Ga", 0.3333, 1.0, 0.17], ["Ga", 0.1667, 0.1667, 0.17], ["Ga", 0.3333, 0.5, 0.17], ["Ga", 0.5, 0.8333, 0.17], ["Ga", 0.5, 0.3333, 0.17], ["Ga", 0.6667, 0.6667, 0.17], ["Ga", 0.8333, 1.0, 0.17], ["Ga", 0.6667, 0.1667, 0.17], ["Ga", 0.8333, 0.5, 0.17], ["Ga", 0.0, 0.8333, 0.17], ["Ga", 1.0, 0.3333, 0.17], ["N", 0.0, 0.5, 0.1839], ["N", 0.1667, 0.8333, 0.1839], ["N", 0.0, 0.0, 0.1839], ["N", 0.1667, 0.3333, 0.1839], ["N", 0.3333, 0.6667, 0.1839], ["N", 0.3333, 0.1667, 0.1839], ["N", 0.5, 0.5, 0.1839], ["N", 0.6667, 0.8333, 0.1839], ["N", 0.5, 0.0, 0.1839], ["N", 0.6667, 0.3333, 0.1839], ["N", 0.8333, 0.6667, 0.1839], ["N", 0.8333, 0.1667, 0.1839], ["Ga", 0.0, 0.5, 0.2266], ["Ga", 0.1667, 0.8333, 0.2266], ["Ga", 0.0, 0.0, 0.2266], ["Ga", 0.1667, 0.3333, 0.2266], ["Ga", 0.3333, 0.6667, 0.2266], ["Ga", 0.3333, 0.1667, 0.2266], ["Ga", 0.5, 0.5, 0.2266], ["Ga", 0.6667, 0.8333, 0.2266], ["Ga", 0.5, 0.0, 0.2266], ["Ga", 0.6667, 0.3333, 0.2266], ["Ga", 0.8333, 0.6667, 0.2266], ["Ga", 0.8333, 0.1667, 0.2266], ["N", 0.1667, 0.6667, 0.2406], ["N", 0.3333, 1.0, 0.2406], ["N", 0.1667, 0.1667, 0.2406], ["N", 0.3333, 0.5, 0.2406], ["N", 0.5, 0.8333, 0.2406], ["N", 0.5, 0.3333, 0.2406], ["N", 0.6667, 0.6667, 0.2406], ["N", 0.8333, 1.0, 0.2406], ["N", 0.6667, 0.1667, 0.2406], ["N", 0.8333, 0.5, 0.2406], ["N", 0.0, 0.8333, 0.2406], ["N", 1.0, 0.3333, 0.2406], ["H", 0.3333, 1.0, 0.2628], ["H", 0.1667, 0.1667, 0.2628], ["H", 0.3333, 0.5, 0.2628], ["H", 0.5, 0.8333, 0.2628], ["H", 0.6667, 0.6667, 0.2628], ["H", 0.6667, 0.1667, 0.2628], ["H", 0.8333, 0.5, 0.2628], ["H", 0.0, 0.8333, 0.2628], ["H", 1.0, 0.3333, 0.2628], ["Si", 0.7861, 0.8964, 0.7402], ["O", 0.7596, 0.1847, 0.7058], ["O", 0.3163, 0.6116, 0.8463], ["O", 0.7093, 0.577, 0.7053], ["Si", 0.8234, 0.4868, 0.9471], ["O", 0.3822, 0.4811, 0.7477], ["O", 0.8345, 0.7823, 0.7485], ["Ta", 0.3064, 0.0839, 0.788], ["Ta", 0.949, 0.0616, 0.6818], ["O", 0.0189, 0.4259, 0.7282], ["O", 0.5026, 0.9987, 0.9631], ["O", 0.8888, 0.0577, 0.7497], ["O", 0.3077, 0.1506, 0.6479], ["O", 0.1926, 0.8825, 0.6517], ["O", 0.6811, 0.1821, 0.8682], ["N", 0.7231, 0.359, 0.8005], ["Ta", 0.8216, 0.5182, 0.6725], ["O", 0.3145, 0.3769, 0.8539], ["O", 0.2847, 0.6439, 0.7391], ["O", 0.8914, 0.1826, 0.9572], ["O", 0.9621, 0.1985, 0.8946], ["O", 0.0063, 0.2079, 0.7073], ["O", 0.448, 0.2649, 0.7528], ["N", 0.4362, 0.1083, 0.7017], ["O", 0.4646, 0.5421, 0.8106], ["O", 0.7376, 0.4546, 0.859], ["Ta", 0.8489, 0.4804, 0.8272], ["O", 0.5217, 0.9282, 0.6934], ["Ta", 0.2982, 0.234, 0.8784], ["O", 0.9626, 0.291, 0.7788], ["O", 0.9503, 0.9707, 0.9112], ["O", 0.4733, 0.5132, 0.6554], ["O", 0.3115, 0.6777, 0.9577], ["Ta", 0.1022, 0.6185, 0.7304], ["Ta", 0.8095, 0.6006, 0.7419], ["O", 0.3915, 0.8249, 0.7838], ["Ta", 0.5673, 0.9526, 0.7827], ["O", 0.9919, 0.2036, 0.8334], ["Ta", 0.6346, 0.2845, 0.7653], ["O", 0.1043, 0.0968, 0.8646], ["O", 0.5386, 0.1548, 0.9154], ["Si", 0.2912, 0.7194, 0.8649], ["N", 0.6818, 0.3218, 0.6592], ["Si", 0.0834, 0.7997, 0.8322], ["O", 0.7696, 0.4394, 0.9139], ["O", 0.6289, 0.9791, 0.8207], ["O", 0.809, 0.9904, 0.8601], ["Si", 0.3238, 0.4894, 0.8305], ["O", 0.1989, 0.4161, 0.8065], ["O", 0.442, 0.8622, 0.8644], ["Si", 0.3715, 0.5822, 0.723], ["Si", 0.173, 0.0175, 0.6611], ["Si", 0.0308, 0.3285, 0.8109], ["N", 0.6517, 0.5082, 0.7687], ["Ta", 0.0204, 0.1609, 0.9345], ["O", 0.2123, 0.7722, 0.7035], ["Ta", 0.1749, 0.6989, 0.9326], ["O", 0.6312, 0.8153, 0.9609], ["O", 0.9444, 0.6056, 0.7061], ["N", 0.359, 0.177, 0.9598], ["N", 0.2118, 0.2623, 0.9117], ["O", 0.2794, 0.502, 0.6944], ["Si", 0.9661, 0.1238, 0.8647], ["O", 0.5251, 0.6756, 0.7083], ["Ta", 0.62, 0.3062, 0.8878], ["Ta", 0.8922, 0.2294, 0.739], ["O", 0.3336, 0.7191, 0.6503], ["Ta", 0.3618, 0.3359, 0.9414], ["O", 0.2023, 0.6388, 0.8948], ["O", 0.7368, 0.3437, 0.9652], ["O", 0.9546, 0.6706, 0.8151], ["O", 0.0011, 0.5408, 0.9541], ["O", 0.6481, 0.8055, 0.6492], ["Ta", 0.3898, 0.036, 0.9388], ["O", 0.6347, 0.9544, 0.9056], ["N", 0.1331, 0.0461, 0.695], ["O", 0.8649, 0.1171, 0.6524], ["O", 0.4803, 0.0916, 0.7847], ["O", 0.2052, 0.8589, 0.9592], ["N", 0.7992, 0.8939, 0.7012], ["O", 0.4581, 0.2242, 0.8619], ["O", 0.049, 0.7537, 0.9136], ["O", 0.4909, 0.0243, 0.6481], ["O", 0.3431, 0.2576, 0.8011], ["Ta", 0.4635, 0.4362, 0.7779], ["O", 0.4736, 0.6648, 0.9097], ["Ta", 0.668, 0.7109, 0.68], ["O", 0.1825, 0.3194, 0.9607], ["O", 0.6959, 0.1452, 0.759], ["Ta", 0.5097, 0.8073, 0.9318], ["O", 0.3581, 0.3249, 0.6975], ["O", 0.4761, 0.3538, 0.9064], ["O", 0.0223, 0.9921, 0.6469], ["O", 0.2129, 0.0428, 0.7531], ["O", 0.0335, 0.0361, 0.9607], ["Si", 0.3239, 0.4123, 0.6732], ["Ta", 0.6033, 0.1407, 0.6822], ["O", 0.9977, 0.6479, 0.7587], ["O", 0.6423, 0.8606, 0.7574], ["O", 0.2543, 0.0368, 0.9014], ["Ta", 0.3512, 0.8568, 0.675], ["O", 0.1852, 0.7528, 0.8466], ["O", 0.7597, 0.3915, 0.7358], ["O", 0.9856, 0.4287, 0.8287], ["O", 0.1772, 0.9385, 0.8119], ["O", 0.0038, 0.8332, 0.8577], ["N", 0.7846, 0.6492, 0.6529], ["O", 0.9715, 0.5344, 0.6508], ["Ta", 0.6399, 0.9971, 0.8656], ["O", 0.1942, 0.3259, 0.6515], ["Ta", 0.308, 0.1545, 0.7166], ["Ta", 0.0612, 0.9109, 0.8953], ["O", 0.4781, 0.4974, 0.962], ["O", 0.3559, 0.8619, 0.9186], ["O", 0.8131, 0.6178, 0.9596]]}, "structure_after_r2scan": {"lattice_angstrom": [[9.567, 5.524, 0.0], [-9.567, 5.524, 0.0], [0.0, 0.0, 45.843]], "sites_fractional": [["Ga", 0.9945, 0.5008, 0.6125], ["Ga", 0.1664, 0.8337, 0.6105], ["Ga", 0.9982, 0.997, 0.6071], ["Ga", 0.1679, 0.3314, 0.6125], ["Ga", 0.3324, 0.6692, 0.6115], ["Ga", 0.3318, 0.1657, 0.6094], ["Ga", 0.4969, 0.5007, 0.6142], ["Ga", 0.663, 0.8296, 0.6101], ["Ga", 0.5001, 0.0021, 0.6087], ["Ga", 0.6657, 0.3283, 0.6164], ["Ga", 0.8244, 0.6627, 0.6126], ["Ga", 0.8373, 0.1594, 0.6146], ["N", 0.1634, 0.6655, 0.5983], ["N", 0.3317, 0.9985, 0.5959], ["N", 0.1646, 0.167, 0.596], ["N", 0.3321, 0.5016, 0.5987], ["N", 0.4987, 0.8337, 0.5971], ["N", 0.502, 0.335, 0.6], ["N", 0.6596, 0.6619, 0.5972], ["N", 0.8302, 0.9953, 0.5969], ["N", 0.6736, 0.1679, 0.5993], ["N", 0.8261, 0.4956, 0.5983], ["N", 0.9962, 0.8262, 0.5975], ["N", 0.9992, 0.3327, 0.6004], ["Ga", 0.166, 0.6662, 0.5554], ["Ga", 0.3329, 0.9997, 0.5542], ["Ga", 0.167, 0.1677, 0.5543], ["Ga", 0.3338, 0.5003, 0.5559], ["Ga", 0.4998, 0.8331, 0.5548], ["Ga", 0.5021, 0.335, 0.5564], ["Ga", 0.6657, 0.6654, 0.5553], ["Ga", 0.8322, 0.9999, 0.5547], ["Ga", 0.6691, 0.1687, 0.5561], ["Ga", 0.8316, 0.499, 0.5561], ["Ga", 0.9991, 0.831, 0.5549], ["Ga", 0.9998, 0.3332, 0.5565], ["N", 0.0, 0.5, 0.5414], ["N", 0.1667, 0.8333, 0.5414], ["N", 0.0, 0.0, 0.5414], ["N", 0.1667, 0.3333, 0.5414], ["N", 0.3333, 0.6667, 0.5414], ["N", 0.3333, 0.1667, 0.5414], ["N", 0.5, 0.5, 0.5414], ["N", 0.6667, 0.8333, 0.5414], ["N", 0.5, 0.0, 0.5414], ["N", 0.6667, 0.3333, 0.5414], ["N", 0.8333, 0.6667, 0.5414], ["N", 0.8333, 0.1667, 0.5414], ["Ga", 0.0, 0.5, 0.4987], ["Ga", 0.1667, 0.8333, 0.4987], ["Ga", 0.0, 0.0, 0.4987], ["Ga", 0.1667, 0.3333, 0.4987], ["Ga", 0.3333, 0.6667, 0.4987], ["Ga", 0.3333, 0.1667, 0.4987], ["Ga", 0.5, 0.5, 0.4987], ["Ga", 0.6667, 0.8333, 0.4987], ["Ga", 0.5, 0.0, 0.4987], ["Ga", 0.6667, 0.3333, 0.4987], ["Ga", 0.8333, 0.6667, 0.4987], ["Ga", 0.8333, 0.1667, 0.4987], ["N", 0.1667, 0.6667, 0.4848], ["N", 0.3333, 1.0, 0.4848], ["N", 0.1667, 0.1667, 0.4848], ["N", 0.3333, 0.5, 0.4848], ["N", 0.5, 0.8333, 0.4848], ["N", 0.5, 0.3333, 0.4848], ["N", 0.6667, 0.6667, 0.4848], ["N", 0.8333, 1.0, 0.4848], ["N", 0.6667, 0.1667, 0.4848], ["N", 0.8333, 0.5, 0.4848], ["N", 0.0, 0.8333, 0.4848], ["N", 1.0, 0.3333, 0.4848], ["Ga", 0.1667, 0.6667, 0.4421], ["Ga", 0.3333, 1.0, 0.4421], ["Ga", 0.1667, 0.1667, 0.4421], ["Ga", 0.3333, 0.5, 0.4421], ["Ga", 0.5, 0.8333, 0.4421], ["Ga", 0.5, 0.3333, 0.4421], ["Ga", 0.6667, 0.6667, 0.4421], ["Ga", 0.8333, 1.0, 0.4421], ["Ga", 0.6667, 0.1667, 0.4421], ["Ga", 0.8333, 0.5, 0.4421], ["Ga", 0.0, 0.8333, 0.4421], ["Ga", 1.0, 0.3333, 0.4421], ["N", 0.0, 0.5, 0.4281], ["N", 0.1667, 0.8333, 0.4281], ["N", 0.0, 0.0, 0.4281], ["N", 0.1667, 0.3333, 0.4281], ["N", 0.3333, 0.6667, 0.4281], ["N", 0.3333, 0.1667, 0.4281], ["N", 0.5, 0.5, 0.4281], ["N", 0.6667, 0.8333, 0.4281], ["N", 0.5, 0.0, 0.4281], ["N", 0.6667, 0.3333, 0.4281], ["N", 0.8333, 0.6667, 0.4281], ["N", 0.8333, 0.1667, 0.4281], ["Ga", 0.0, 0.5, 0.3854], ["Ga", 0.1667, 0.8333, 0.3854], ["Ga", 0.0, 0.0, 0.3854], ["Ga", 0.1667, 0.3333, 0.3854], ["Ga", 0.3333, 0.6667, 0.3854], ["Ga", 0.3333, 0.1667, 0.3854], ["Ga", 0.5, 0.5, 0.3854], ["Ga", 0.6667, 0.8333, 0.3854], ["Ga", 0.5, 0.0, 0.3854], ["Ga", 0.6667, 0.3333, 0.3854], ["Ga", 0.8333, 0.6667, 0.3854], ["Ga", 0.8333, 0.1667, 0.3854], ["N", 0.1667, 0.6667, 0.3715], ["N", 0.3333, 1.0, 0.3715], ["N", 0.1667, 0.1667, 0.3715], ["N", 0.3333, 0.5, 0.3715], ["N", 0.5, 0.8333, 0.3715], ["N", 0.5, 0.3333, 0.3715], ["N", 0.6667, 0.6667, 0.3715], ["N", 0.8333, 1.0, 0.3715], ["N", 0.6667, 0.1667, 0.3715], ["N", 0.8333, 0.5, 0.3715], ["N", 0.0, 0.8333, 0.3715], ["N", 1.0, 0.3333, 0.3715], ["H", 0.3333, 1.0, 0.3492], ["H", 0.1667, 0.1667, 0.3492], ["H", 0.3333, 0.5, 0.3492], ["H", 0.5, 0.8333, 0.3492], ["H", 0.6667, 0.6667, 0.3492], ["H", 0.6667, 0.1667, 0.3492], ["H", 0.8333, 0.5, 0.3492], ["H", 0.0, 0.8333, 0.3492], ["H", 1.0, 0.3333, 0.3492], ["Ga", 0.9995, 0.5033, 0.9995], ["Ga", 0.1701, 0.8389, 0.9998], ["Ga", 0.0041, 0.0043, 0.9999], ["Ga", 0.1696, 0.3344, 0.0007], ["Ga", 0.3321, 0.6675, 0.9992], ["Ga", 0.3373, 0.1697, 0.0012], ["Ga", 0.5033, 0.5046, 0.0018], ["Ga", 0.6658, 0.8337, 0.9999], ["Ga", 0.5031, 0.0003, 0.0034], ["Ga", 0.6725, 0.3342, 0.0023], ["Ga", 0.8318, 0.6635, 0.9986], ["Ga", 0.8383, 0.1699, 0.997], ["N", 0.1662, 0.6689, 0.0131], ["N", 0.335, 0.0023, 0.0151], ["N", 0.1707, 0.1691, 0.0152], ["N", 0.3334, 0.5037, 0.0143], ["N", 0.4976, 0.8302, 0.0148], ["N", 0.5056, 0.3368, 0.0147], ["N", 0.6709, 0.6701, 0.014], ["N", 0.8343, 0.0019, 0.0129], ["N", 0.6728, 0.1658, 0.0144], ["N", 0.8387, 0.5043, 0.0155], ["N", 0.9999, 0.8335, 0.0124], ["N", 0.0025, 0.3381, 0.0127], ["Ga", 0.1665, 0.6667, 0.0561], ["Ga", 0.333, 0.0003, 0.0571], ["Ga", 0.1671, 0.1669, 0.057], ["Ga", 0.3329, 0.5007, 0.0566], ["Ga", 0.4994, 0.832, 0.0569], ["Ga", 0.5007, 0.3337, 0.0569], ["Ga", 0.668, 0.6675, 0.0564], ["Ga", 0.8334, 0.0007, 0.0557], ["Ga", 0.6686, 0.1667, 0.0567], ["Ga", 0.8348, 0.5014, 0.0571], ["Ga", 0.9995, 0.833, 0.0557], ["Ga", 0.9998, 0.3339, 0.0559], ["N", 0.0, 0.5, 0.0706], ["N", 0.1667, 0.8333, 0.0706], ["N", 0.0, 0.0, 0.0706], ["N", 0.1667, 0.3333, 0.0706], ["N", 0.3333, 0.6667, 0.0706], ["N", 0.3333, 0.1667, 0.0706], ["N", 0.5, 0.5, 0.0706], ["N", 0.6667, 0.8333, 0.0706], ["N", 0.5, 0.0, 0.0706], ["N", 0.6667, 0.3333, 0.0706], ["N", 0.8333, 0.6667, 0.0706], ["N", 0.8333, 0.1667, 0.0706], ["Ga", 0.0, 0.5, 0.1133], ["Ga", 0.1667, 0.8333, 0.1133], ["Ga", 0.0, 0.0, 0.1133], ["Ga", 0.1667, 0.3333, 0.1133], ["Ga", 0.3333, 0.6667, 0.1133], ["Ga", 0.3333, 0.1667, 0.1133], ["Ga", 0.5, 0.5, 0.1133], ["Ga", 0.6667, 0.8333, 0.1133], ["Ga", 0.5, 0.0, 0.1133], ["Ga", 0.6667, 0.3333, 0.1133], ["Ga", 0.8333, 0.6667, 0.1133], ["Ga", 0.8333, 0.1667, 0.1133], ["N", 0.1667, 0.6667, 0.1273], ["N", 0.3333, 1.0, 0.1273], ["N", 0.1667, 0.1667, 0.1273], ["N", 0.3333, 0.5, 0.1273], ["N", 0.5, 0.8333, 0.1273], ["N", 0.5, 0.3333, 0.1273], ["N", 0.6667, 0.6667, 0.1273], ["N", 0.8333, 1.0, 0.1273], ["N", 0.6667, 0.1667, 0.1273], ["N", 0.8333, 0.5, 0.1273], ["N", 0.0, 0.8333, 0.1273], ["N", 1.0, 0.3333, 0.1273], ["Ga", 0.1667, 0.6667, 0.17], ["Ga", 0.3333, 1.0, 0.17], ["Ga", 0.1667, 0.1667, 0.17], ["Ga", 0.3333, 0.5, 0.17], ["Ga", 0.5, 0.8333, 0.17], ["Ga", 0.5, 0.3333, 0.17], ["Ga", 0.6667, 0.6667, 0.17], ["Ga", 0.8333, 1.0, 0.17], ["Ga", 0.6667, 0.1667, 0.17], ["Ga", 0.8333, 0.5, 0.17], ["Ga", 0.0, 0.8333, 0.17], ["Ga", 1.0, 0.3333, 0.17], ["N", 0.0, 0.5, 0.1839], ["N", 0.1667, 0.8333, 0.1839], ["N", 0.0, 0.0, 0.1839], ["N", 0.1667, 0.3333, 0.1839], ["N", 0.3333, 0.6667, 0.1839], ["N", 0.3333, 0.1667, 0.1839], ["N", 0.5, 0.5, 0.1839], ["N", 0.6667, 0.8333, 0.1839], ["N", 0.5, 0.0, 0.1839], ["N", 0.6667, 0.3333, 0.1839], ["N", 0.8333, 0.6667, 0.1839], ["N", 0.8333, 0.1667, 0.1839], ["Ga", 0.0, 0.5, 0.2266], ["Ga", 0.1667, 0.8333, 0.2266], ["Ga", 0.0, 0.0, 0.2266], ["Ga", 0.1667, 0.3333, 0.2266], ["Ga", 0.3333, 0.6667, 0.2266], ["Ga", 0.3333, 0.1667, 0.2266], ["Ga", 0.5, 0.5, 0.2266], ["Ga", 0.6667, 0.8333, 0.2266], ["Ga", 0.5, 0.0, 0.2266], ["Ga", 0.6667, 0.3333, 0.2266], ["Ga", 0.8333, 0.6667, 0.2266], ["Ga", 0.8333, 0.1667, 0.2266], ["N", 0.1667, 0.6667, 0.2406], ["N", 0.3333, 1.0, 0.2406], ["N", 0.1667, 0.1667, 0.2406], ["N", 0.3333, 0.5, 0.2406], ["N", 0.5, 0.8333, 0.2406], ["N", 0.5, 0.3333, 0.2406], ["N", 0.6667, 0.6667, 0.2406], ["N", 0.8333, 1.0, 0.2406], ["N", 0.6667, 0.1667, 0.2406], ["N", 0.8333, 0.5, 0.2406], ["N", 0.0, 0.8333, 0.2406], ["N", 1.0, 0.3333, 0.2406], ["H", 0.3333, 1.0, 0.2628], ["H", 0.1667, 0.1667, 0.2628], ["H", 0.3333, 0.5, 0.2628], ["H", 0.5, 0.8333, 0.2628], ["H", 0.6667, 0.6667, 0.2628], ["H", 0.6667, 0.1667, 0.2628], ["H", 0.8333, 0.5, 0.2628], ["H", 0.0, 0.8333, 0.2628], ["H", 1.0, 0.3333, 0.2628], ["Si", 0.7799, 0.8858, 0.7408], ["O", 0.7556, 0.1767, 0.7066], ["O", 0.3126, 0.6063, 0.8467], ["O", 0.708, 0.5712, 0.7052], ["Si", 0.8193, 0.4833, 0.9469], ["O", 0.3756, 0.4705, 0.7481], ["O", 0.8308, 0.7739, 0.7491], ["Ta", 0.2993, 0.0735, 0.7877], ["Ta", 0.9439, 0.0539, 0.682], ["O", 0.0133, 0.4142, 0.7293], ["O", 0.4968, 0.9957, 0.9634], ["O", 0.8821, 0.0457, 0.7514], ["O", 0.3041, 0.1449, 0.6482], ["O", 0.1903, 0.8773, 0.6522], ["O", 0.6742, 0.1733, 0.8685], ["N", 0.7143, 0.3438, 0.8005], ["Ta", 0.8175, 0.5103, 0.6731], ["O", 0.3063, 0.37, 0.8542], ["O", 0.2816, 0.6354, 0.7397], ["O", 0.8917, 0.1822, 0.958], ["O", 0.958, 0.1935, 0.8954], ["O", 0.002, 0.1946, 0.7086], ["O", 0.4434, 0.2572, 0.7529], ["N", 0.4342, 0.1011, 0.702], ["O", 0.458, 0.5325, 0.8109], ["O", 0.7337, 0.4476, 0.8586], ["Ta", 0.8409, 0.4741, 0.8264], ["O", 0.5189, 0.9206, 0.6936], ["Ta", 0.293, 0.2277, 0.8784], ["O", 0.9553, 0.2806, 0.7797], ["O", 0.9431, 0.9646, 0.912], ["O", 0.4706, 0.5093, 0.6556], ["O", 0.3073, 0.6747, 0.9581], ["Ta", 0.0982, 0.6073, 0.7304], ["Ta", 0.8063, 0.5926, 0.7423], ["O", 0.3833, 0.8125, 0.7847], ["Ta", 0.5585, 0.9404, 0.7829], ["O", 0.9848, 0.1979, 0.8344], ["Ta", 0.6284, 0.2729, 0.7651], ["O", 0.0973, 0.0901, 0.8656], ["O", 0.536, 0.1517, 0.9157], ["Si", 0.2826, 0.7133, 0.8644], ["N", 0.6791, 0.3146, 0.6593], ["Si", 0.0729, 0.7917, 0.8321], ["O", 0.7668, 0.4351, 0.9137], ["O", 0.6212, 0.9659, 0.8206], ["O", 0.8023, 0.9829, 0.861], ["Si", 0.3175, 0.4828, 0.8306], ["O", 0.1911, 0.4096, 0.8071], ["O", 0.4308, 0.8585, 0.8643], ["Si", 0.3676, 0.5732, 0.7235], ["Si", 0.1692, 0.0119, 0.6613], ["Si", 0.0234, 0.3221, 0.8119], ["N", 0.6485, 0.503, 0.7691], ["Ta", 0.0188, 0.1588, 0.9351], ["O", 0.2115, 0.7638, 0.7037], ["Ta", 0.1684, 0.6954, 0.9325], ["O", 0.6266, 0.8143, 0.9613], ["O", 0.9417, 0.5961, 0.7064], ["N", 0.3576, 0.1764, 0.9595], ["N", 0.2104, 0.258, 0.9122], ["O", 0.2753, 0.4941, 0.6949], ["Si", 0.9588, 0.1168, 0.8656], ["O", 0.522, 0.6655, 0.7089], ["Ta", 0.6154, 0.2997, 0.8877], ["Ta", 0.8869, 0.2169, 0.7402], ["O", 0.3308, 0.7107, 0.6507], ["Ta", 0.3618, 0.3362, 0.9413], ["O", 0.1971, 0.636, 0.8948], ["O", 0.73, 0.3411, 0.9651], ["O", 0.9433, 0.6653, 0.8145], ["O", 0.997, 0.5371, 0.9546], ["O", 0.6494, 0.8022, 0.6497], ["Ta", 0.3852, 0.0322, 0.9387], ["O", 0.6243, 0.9438, 0.9054], ["N", 0.1304, 0.0393, 0.6953], ["O", 0.858, 0.1126, 0.6533], ["O", 0.4721, 0.0781, 0.784], ["O", 0.2018, 0.8563, 0.9594], ["N", 0.7955, 0.8863, 0.7018], ["O", 0.4527, 0.2179, 0.8622], ["O", 0.0435, 0.7504, 0.9143], ["O", 0.49, 0.0185, 0.6484], ["O", 0.339, 0.2477, 0.8013], ["Ta", 0.4591, 0.4274, 0.7783], ["O", 0.4656, 0.651, 0.9113], ["Ta", 0.6645, 0.7031, 0.6803], ["O", 0.182, 0.3188, 0.9607], ["O", 0.6921, 0.1354, 0.7594], ["Ta", 0.5014, 0.7969, 0.9321], ["O", 0.3565, 0.3185, 0.6973], ["O", 0.4732, 0.3498, 0.9062], ["O", 0.0185, 0.9868, 0.6472], ["O", 0.2076, 0.0341, 0.7526], ["O", 0.0313, 0.0326, 0.9608], ["Si", 0.3216, 0.4067, 0.6734], ["Ta", 0.6015, 0.1327, 0.6826], ["O", 0.9935, 0.6352, 0.759], ["O", 0.6343, 0.8482, 0.7574], ["O", 0.2483, 0.0308, 0.9019], ["Ta", 0.3484, 0.8494, 0.6751], ["O", 0.1729, 0.7409, 0.8459], ["O", 0.752, 0.384, 0.7357], ["O", 0.9784, 0.424, 0.829], ["O", 0.17, 0.9309, 0.8122], ["O", 0.9961, 0.8261, 0.858], ["N", 0.7814, 0.6423, 0.6531], ["O", 0.9678, 0.5285, 0.6512], ["Ta", 0.6315, 0.9879, 0.8656], ["O", 0.1916, 0.3204, 0.6518], ["Ta", 0.3063, 0.1487, 0.7167], ["Ta", 0.0541, 0.9068, 0.8956], ["O", 0.4746, 0.4958, 0.9627], ["O", 0.3509, 0.8562, 0.9191], ["O", 0.8095, 0.6144, 0.9598]]}, "definitions": "The barrier for holes is the channel's valence edge less the insulator's, and that for electrons is the insulator's conduction edge less the channel's. By our own rule, the glass's valence edge passes over one filled level for every 20 anions, which in oxides usually puts it 0.2 to 0.7 eV under the highest, and with nitrogen can put it further. Its conduction edge passes over up to as many empty levels that are spread over fewer than ten atoms.", "run_times": ["r²SCAN and HSE06 on the channel's crystal (4 atoms): 11 s on 16 vCPUs (Intel Xeon).", "melt, quench and vibrations of the glass with PET-MAD, 6 runs (107 atoms): 1,890 to 1,976 s each on 4 vCPUs (AMD EPYC).", "r²SCAN relaxation of the glass in the DFT code, 6 runs (107 atoms): 198 to 569 s each on 16 vCPUs (Intel Xeon).", "levels of the glass in the DFT code, once with HSE06 and twice with dielectric-dependent PBE0, 6 runs (107 atoms): 287 to 673 s each on 16 vCPUs (Intel Xeon).", "melt and quench of the insulator on the channel with PET-MAD, 10 runs (283 atoms): 1,094 to 1,608 s each on 16 vCPUs (AMD EPYC).", "r²SCAN relaxation of the stack in the DFT code, 10 runs (373 atoms): 420 to 761 s each on 16 vCPUs (Intel Xeon)."]}